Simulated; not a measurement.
{"formula": "Mn(BH4)2", "space_group": "P-4n2", "property": "electronic permittivity and Born charges", "method": {"name": "HSE06 perturbation theory, with the ions held, on the structure from r²SCAN, in its magnetic order", "program": "dft", "known_error": "In our tests of HSE06 on 15 magnetic insulators, beside four in which it gave no value or didn't finish, the electronic permittivity was typically 6% from the measured one, and no crystal's mean error was much over 10%, except in two compounds of Eu, whose values were 20 and 51% too high."}, "notes": ["The indices and the reflectance, at normal incidence, hold well below the gap and above the vibrations, and the polarisability is by Clausius and Mossotti's relation. A single permittivity is a mean over directions, and the single index and the reflectance follow from the mean electronic permittivity. The principal indices are listed lowest first, and the birefringence is their spread.", "Tensors have x along a and y in the plane of a and b, and a Born tensor is that of the atom at its site's listed position, with a row for each direction of the field. An element's sites are numbered in the structure's order.", "The structure's stability wasn't tested in HSE06.", "The remaining notes are on the crystal's structure and ground state.", "The measured crystal that matches it was made under high pressure, and may be only metastable at normal pressure.", "A real form can lie above another if it is made at high pressure or temperature. DFT can also misrank two forms, as r²SCAN puts rutile above anatase, and hcp Co above bcc.", "r²SCAN can choose the wrong magnetic order, or give one to a crystal that really has none."], "caution": "The crystal's structure or ground state is in some doubt; see the notes after the results.", "structure": {"cell": {"a": 5.552, "c": 5.908}, "sites": [["Mn", "2a", 0, 0, 0], ["B", "4f", 0.2503, 0.2497, 0.25], ["H", "8i", 0.0356, 0.2188, 0.2848], ["H", "8i", 0.1411, 0.6714, 0.9149]], "relaxed_in": "r²SCAN", "starting_structure": "a measured one from the Crystallography Open Database"}, "values": {"electronic_permittivity": 2.97, "refractive_index": 1.72, "principal_refractive_indices": [1.715, 1.715, 1.744], "birefringence": 0.029, "reflectance_below_the_gap": 0.071, "electronic_polarisability_Å3_per_formula_unit": 8.63, "electronic_permittivity_tensor": [[2.94, 0, 0], [0, 2.94, 0], [0, 0, 3.04]], "born_charges_e": [{"site": "Mn", "mean": 2.03, "tensor": [[1.99, 0.01, 0], [-0.01, 1.99, 0], [0, 0, 2.1]]}, {"site": "B", "mean": 0.13, "tensor": [[0.15, 0.02, 0.04], [0.02, 0.15, 0.04], [0.05, 0.05, 0.09]]}, {"site": "H1", "mean": -0.29, "tensor": [[-0.51, -0.15, -0.06], [-0.21, -0.18, -0.11], [-0.15, -0.11, -0.18]]}, {"site": "H2", "mean": -0.28, "tensor": [[-0.27, 0.04, 0.28], [0.08, -0.19, -0.09], [0.26, -0.02, -0.39]]}]}, "ground_state": {"method": "r²SCAN", "program": "dft", "energy_above_hull_meV_per_atom": 6, "magnetic_order": "antiferromagnetic"}, "notes_on_the_results": {"notes": ["The remaining notes are on the crystal's structure and ground state.", "The crystal lies 6 meV per atom above another structure of this formula, one from the Materials Project in space group I4_1/acd.", "Without a U, the gap in r²SCAN of a compound with moments on an open d shell can be several times too narrow."]}, "run_times": {"this_property": ["HSE06 single point (22 atoms, 3×3×3 k-mesh, spin-polarised): 15 s on 16 vCPUs (AMD EPYC).", "HSE06 DFPT permittivity and Born charges with their ground state (22 atoms, 3×3×3 k-mesh, further k-points of its own for the field's response, spin-polarised): 65 s on 16 vCPUs (AMD EPYC).", "Together these used 21 vCPU-minutes."]}}